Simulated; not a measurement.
{"formula": "V5WRu4", "space_group": "P4/mmm", "property": "Mössbauer parameters", "of": {"nucleus": "99Ru"}, "method": {"name": "r²SCAN", "program": "dft", "known_error": "In our tests its isomer shifts missed 11 measured ones by 0.06 mm/s on average, of a range of 1.9."}, "notes": ["The parameters are for atoms at rest. Velocities are for the γ ray of 89.4 keV. The coupling is eQVzz, for the excited level's tabulated quadrupole moment Q of +231 mb (Stone, IAEA, INDC(NDS)-0833, 2021). A site's number counts its element's sites in the structure's order.", "The hyperfine field rests on the calculated magnetic order, leaves out its orbital and dipolar parts, which can be as large, and isn't given as a value. In our tests on two oxides, with parallel spins, it was 0.9 and 2.9 times the measured one.", "The isomer shift is against Ru metal, from the density at the nucleus by a straight line that is fitted to the measured shifts of 11 sites. Four of those are complex ions, which we calculated in salts of our own choice. We haven't compared this nucleus's calculated couplings with measured ones.", "Spin–orbit coupling is left out, which can move the gradients at and beside W. In our tests it moved some heavy elements' by next to nothing, and Bi's in Bi₂Se₃ by over half.", "The gradients are those of the magnetic state, whose order, uneven filling of the orbitals or slight distortion can give a site a gradient or an asymmetry that the structure's symmetry forbids.", "The remaining notes are on the crystal's structure and ground state.", "r²SCAN can give a metal moments that are too large, or that the real one lacks, and can choose the wrong order."], "structure": {"cell": {"a": 3.007, "c": 15.057}, "sites": [["V", "1a", 0, 0, 0], ["V", "2g", 0, 0, 0.1986], ["V", "2g", 0, 0, 0.3991], ["W", "1d", 0.5, 0.5, 0.5], ["Ru", "2h", 0.5, 0.5, 0.0986], ["Ru", "2h", 0.5, 0.5, 0.2976]], "relaxed_in": "r²SCAN", "starting_structure": "a calculated one from the Alexandria database"}, "values": {"sites": {"Ru1": {"isomer_shift_mm_per_s": 0.07, "quadrupole_coupling_mm_per_s": -0.1, "Vzz_1e21_V_per_m2": -1.24, "asymmetry": 0, "Vzz_axis": "along c", "contact_hyperfine_field_T": null}, "Ru2": {"isomer_shift_mm_per_s": 0.07, "quadrupole_coupling_mm_per_s": -0.16, "Vzz_1e21_V_per_m2": -2.01, "asymmetry": 0, "Vzz_axis": "along c", "contact_hyperfine_field_T": null}}, "mean_isomer_shift_mm_per_s": 0.07}, "ground_state": {"method": "r²SCAN", "program": "dft", "energy_above_hull_meV_per_atom": 26, "magnetic_order": "ferromagnetic"}, "notes_on_the_results": {"notes": ["At Ru1 the calculation gives a contact hyperfine field of −4.2 T, counted as positive along the crystal's net spin moment.", "At Ru2 the calculation gives a contact hyperfine field of −2.5 T, counted as positive along the crystal's net spin moment.", "By Löwdin's projections, Ru1's d orbitals hold 7.35 electrons, and dxy + dx²−y² − (dxz + dyz)/2 − dz² is −0.01, with z along the axis of Vzz; Ru2's d orbitals hold 7.34 electrons, and dxy + dx²−y² − (dxz + dyz)/2 − dz² is +0.01, with z along the axis of Vzz. These counts move charge from anions to cations, so they compare only between sites with like neighbours, and to about 0.03 electron. A positive imbalance makes Vzz more positive, but uneven p orbitals, which aren't counted, often outweigh it."]}, "run_times": {"this_property": ["r²SCAN single point with electric field gradients, 2 runs (10 atoms, spin-polarised): 44 s (1,350 k-points) and 79 s (2,888 k-points) on 16 vCPUs (AMD EPYC).", "r²SCAN single point (10 atoms, 784 k-points, spin-polarised): 44 s on 16 vCPUs (AMD EPYC).", "Together these used 45 vCPU-minutes."]}}